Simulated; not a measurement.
{"formula": "Y5Ir2Ge", "space_group": "I4/mcm", "property": "electric field gradients and quadrupole couplings", "method": {"name": "r²SCAN", "program": "dft", "known_error": "These runs use's own PAW data, which differ from the ground state's."}, "notes": ["The gradients are for atoms at rest. Vzz is the tensor's principal value of largest size. A coupling is the size of eQVzz/h, for the isotope's tabulated quadrupole moment Q (Stone, IAEA, INDC(NDS)-0833, 2021). A site's number counts its element's sites in the structure's order.", "Spin–orbit coupling is left out, which can move the gradients at and beside Ir. In our tests it moved some heavy elements' by next to nothing, and Bi's in Bi₂Se₃ by over half."], "caution": "Some of these results are doubtful; see the notes after them.", "structure": {"cell": {"a": 7.651, "c": 13.213}, "sites": [["Y", "4c", 0, 0, 0], ["Y", "16l", 0.1621, 0.6621, 0.1398], ["Ir", "8h", 0.3639, 0.8639, 0], ["Ge", "4a", 0, 0, 0.25]], "relaxed_in": "r²SCAN", "starting_structure": "a guess, made by putting other elements into a known structure and scaling its cell"}, "values": {"sites": {"Y1": {"Vzz_1e21_V_per_m2": 6.66, "asymmetry": 0.0}, "Y2": {"Vzz_1e21_V_per_m2": -2.24, "asymmetry": 0.51}, "Ir": {"Vzz_1e21_V_per_m2": -18.3, "asymmetry": 0.44, "Vzz_axis": "at right angles to c (towards a neighbouring Ir)", "isotope": "191Ir", "quadrupole_coupling_size_MHz": 361, "highest_NQR_line_MHz": 186}, "Ge": {"Vzz_1e21_V_per_m2": -1.09, "asymmetry": 0.0, "isotope": "73Ge", "quadrupole_coupling_size_MHz": 5.15, "highest_NQR_line_MHz": 0.859}}}, "ground_state": {"method": "r²SCAN", "program": "dft", "energy_above_hull_meV_per_atom": 56, "magnetic_order": "none"}, "notes_on_the_results": {"notes": ["By Löwdin's projections in the DFT code, Ir's d orbitals hold 8.16 electrons, and dxy + dx²−y² − (dxz + dyz)/2 − dz² is +0.05, with z along the axis of Vzz. These counts move charge from anions to cations, so they compare only between sites with like neighbours, and to about 0.03 electron. A positive imbalance makes Vzz more positive, but uneven p orbitals, which aren't counted, often outweigh it.", "The gradient at Ir is less sure than the known error says.", "At Y1, Y2 and Ge, a coarser mesh of k-points may change the gradient by up to a quarter, or by 0.04 × 10²¹ V/m² where it is small."]}, "run_times": {"this_property": ["r²SCAN single point with electric field gradients (16 atoms, 600 k-points): 2.3 min on 4 vCPUs (Intel Xeon).", "r²SCAN single point with electric field gradients on a coarser k-mesh as a check (16 atoms, 245 k-points): 83 s on 4 vCPUs (Intel Xeon).", "r²SCAN single point (16 atoms, 245 k-points): 66 s on 4 vCPUs (Intel Xeon).", "Together these used 19 vCPU-minutes."]}}